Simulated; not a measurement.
{"formula": "Y2Ni15Ir2", "space_group": "R-3m", "property": "relaxed structure and formation energy", "method": {"name": "r²SCAN", "program": "dft", "known_error": "On magnetic metals in our tests, it missed measured formation enthalpies by 0.08 eV per atom and volumes by 2% on average. Its competing phases and elements may have used any of our builds. Put on one zero, their energies agreed within 0.13 meV per atom in nine of ten, but about one magnetic run in fifty ended in another state."}, "notes": ["A learned potential took the relaxation's first steps, and DFT finished it. No distortion of lower symmetry was looked for, except any that an order of spins or orbitals brings, so the crystal may be unstable against one.", "The values with spin–orbit coupling rest on a further run, with no atom moved and the spins started along c. All the others leave it out.", "The hull is built from a list of measured and predicted phases of these elements, in the same method. Most of those were relaxed by a learned potential and then loosely by DFT, which in a few left the potential's cell as it was.", "In our tests the cohesive energies of 22 transition metals missed by 0.4 eV per atom on average, and a compound carries its elements' errors in proportion.", "The states at the Fermi level are averaged over about 0.1 eV.", "A label such as Ni1 counts that element's sites, in the structure's order.", "The formation energy is relative to hcp Y (ferromagnetic in r²SCAN, unlike the real metal; the moments lower that metal by about 40 meV per Y atom), ferromagnetic fcc Ni and fcc Ir.", "Our list of phases has no other structure of this formula, so none was compared.", "r²SCAN can give a metal moments that are too large, or that the real one lacks, and can choose the wrong order."], "structure": {"cell": {"a": 8.288, "c": 12.148}, "sites": [["Y", "6c", 0, 0, 0.344], ["Ni", "9d", 0.5, 0, 0.5], ["Ni", "18f", 0.295, 0, 0], ["Ni", "18h", 0.1657, 0.8343, 0.4894], ["Ir", "6c", 0, 0, 0.1029]], "relaxed_in": "r²SCAN", "before_relaxation": {"source": "a calculated one from the Alexandria database", "space_group": "R-3m", "cell": {"a": 8.351, "c": 12.297}, "sites": [["Y", "6c", 0, 0, 0.3434], ["Ni", "9d", 0.5, 0, 0.5], ["Ni", "18f", 0.296, 0, 0], ["Ni", "18h", 0.1659, 0.8341, 0.4884], ["Ir", "6c", 0, 0, 0.1024]]}}, "values": {"formation_energy_eV_per_atom": -0.187, "energy_above_hull_meV_per_atom": 43, "cohesive_energy_eV_per_atom": 5.04, "band_gap_eV": 0.0, "states_at_fermi_level_per_eV_per_atom": 0.94, "unenhanced_sommerfeld_coefficient_mJ_per_K2_per_mol_of_atoms": 2.21, "density_g_per_cm3": 9.95, "volume_Å3_per_atom": 12.68, "magnetic_order": "ferromagnetic", "kind_of_order_is_decided_in_this_method": true, "net_moment_μB_per_formula_unit": 9.56, "formation_energy_with_spin_orbit_eV_per_atom": -0.189, "band_gap_with_spin_orbit_eV": 0.0, "states_at_fermi_level_with_spin_orbit_per_eV_per_atom": 0.98, "dimensions_of_bonding": 3, "is_polar": false, "nearest_neighbours_Å": {"Ni–Ni": 2.38, "Ir–Ir": 2.5, "Y–Ir": 2.93}, "neighbours": {"Y": "1 Ir at 2.93 Å and 18 Ni at 2.94 to 3.22 Å", "Ni1": "8 Ni (4 at 2.38 and 4 at 2.40 Å), 2 Ir at 2.51 Å and 2 Y at 3.22 Å [icosahedron]", "Ni2": "8 Ni at 2.38 to 2.55 Å, 2 Ir at 2.75 Å and 2 Y at 2.94 Å [distorted icosahedron]", "Ni3": "8 Ni at 2.39 to 2.55 Å, 1 Ir at 2.57 Å and 3 Y (1 at 2.96, 1 at 3.12 and 1 at 3.14 Å) [distorted icosahedron]", "Ir": "1 Ir at 2.50 Å, 12 Ni (3 at 2.51, 3 at 2.57 and 6 at 2.75 Å) and 1 Y at 2.93 Å"}, "shortest_distances_of_other_pairs_Å": {"Y–Y": 3.79}, "lowest_mixture_of_other_formulas": [{"formula": "Ni", "share_of_atoms": 0.526}, {"formula": "YNi5", "space_group": "P6/mmm", "share_of_atoms": 0.316, "formation_energy_eV_per_atom": -0.292, "structure_is_from": "the Materials Project"}, {"formula": "YIr2", "space_group": "Fd-3m", "share_of_atoms": 0.158, "formation_energy_eV_per_atom": -0.872, "structure_is_from": "the Materials Project"}], "energy_above_that_mixture_meV_per_atom": 43}, "run_times": {"relaxation_and_ground_state": ["The learned potential PET-OMat, first guess at the structure, which DFT may not use (19 atoms): 14 s on 4 vCPUs (AMD EPYC).", "r²SCAN single point, 2 runs (19 atoms): 33 s (200 k-points, light settings) and 43 s (50 k-points, spin-polarised) on 4 vCPUs (Intel Xeon).", "r²SCAN single point, 11 runs (19 atoms): from 18 s to 2.7 min (both of those: 200 k-points, spin-polarised, light settings) on 16 vCPUs (Intel Xeon), summing to 6.6 min.", "r²SCAN relaxation, 2 runs (19 atoms, 175 k-points): 33 s (spin-polarised, 5 steps) and 40 s (6 steps) on 16 vCPUs (Intel Xeon).", "r²SCAN single point with band energies (19 atoms, 400 k-points, bands at 110 k-points, spin-polarised): 95 s on 16 vCPUs (Intel Xeon).", "r²SCAN single point with density of states (19 atoms, 108 k-points, 864-point k-mesh for the density of states, spin-polarised): 44 s on 16 vCPUs (Intel Xeon).", "r²SCAN+SOC single point with density of states (19 atoms, 108 k-points, 864-point k-mesh for the density of states): 2.1 min on 16 vCPUs (Intel Xeon).", "Together these used 3.4 vCPU-hours."]}}